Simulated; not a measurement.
{"formula": "Sr2Ni4ZnGe3", "space_group": "P-4m2", "property": "optical response and colour of a metal", "method": {"name": "r²SCAN", "program": "dft", "known_error": "In our tests on 21 metals, its reflectance near 633 nm missed the measured one by 4 percentage points in the median, but by 19 to 28 in copper, TiN and AuAl₂, and in an earlier test by 38 in VN."}, "notes": ["The spectrum is that of independent particles, without local fields or spin–orbit coupling. The free electrons' damping isn't calculated, but taken as 0.1 eV. The transitions between bands are smeared by 0.1 eV, and their lifetimes, which would smooth peaks and dips, are left out.", "A reflectance is a flat surface's at normal incidence, and the colour is that of its mirror reflection in daylight. They and ε are means over polarisations. The film is free-standing and has that mean ε, and the sunlight is AM1.5G. The sphere is far smaller than the wavelength, and a value for a range is a mean over photon energy.", "The lowest plasmon is taken as the first energy at which ε₁ rises through zero with an ε₂ under 2, or under 5 if that zero is sharp. The strongest peak of energy loss can lie far higher. Over 8 eV ε₁ often grazes zero, so the plasmon can be many eV wide, and another zero could have counted. Its energy hasn't been tested against measurement."], "values": {"unscreened_plasma_energy_of_free_electrons_eV": 4.27, "least_unscreened_plasma_energy_over_polarisations_eV": 3.37, "polarisation_of_plasmon_and_onset": "across c", "lowest_plasmon_eV": 13.85, "interband_onset_eV": null, "reflectance_percent": {"450 nm": 47, "550 nm": 59, "633 nm": 60, "650 nm": 61}, "permittivity_at_633_nm": {"ε1": -6.4, "ε2": 13}, "interband_ε2": {"0.5 eV": 75, "0.75 eV": 45, "1 eV": 26, "1.25 eV": 21, "1.5 eV": 17, "2 eV": 13, "3 eV": 7.0, "5 eV": 5.8}, "plasmonic_quality_−ε1/ε2_at_633_nm": 0.48, "colour_CIELAB": {"L*": 81, "a*": -3, "b*": 11, "C*": 12}, "sunlight_absorbed_by_an_opaque_piece_percent": 38, "daylight_through_a_10_nm_film_percent": 35, "width_of_hyperbolic_range_eV": 0.0, "absorption_of_a_small_sphere_in_water_um2_per_um3": {"400 to 700 nm": 28, "700 to 1350 nm": 6.2}, "mean_interband_ε2_from_800_to_2500_nm": 33}, "structure": {"cell": {"a": 4.219, "c": 9.672}, "sites": [["Sr", "2g", 0, 0.5, 0.2484], ["Ni", "1a", 0, 0, 0], ["Ni", "1b", 0.5, 0.5, 0], ["Ni", "2g", 0, 0.5, 0.6258], ["Zn", "1c", 0.5, 0.5, 0.5], ["Ge", "1d", 0, 0, 0.5], ["Ge", "2g", 0, 0.5, 0.8808]], "relaxed_in": "r²SCAN", "starting_structure": "a calculated one from the Alexandria database"}, "ground_state": {"method": "r²SCAN", "program": "dft", "energy_above_hull_meV_per_atom": 52, "magnetic_order": "none"}, "notes_on_the_results": {"notes": ["The free electrons' plasma energy is 4.27 eV (4.6 across c and 3.4 along c). The plasmon is given for light polarised across c, where the crystal conducts best. That polarisation's ε₁ first rises through zero at 3.91 eV, but with an ε₂ of 5.8 that is too damped to count as a plasmon. The lowest zero that is sharp, or has little loss, is the plasmon at 13.85 eV.", "Up to 8 eV, the mean ε₂ of the transitions between bands has a local peak of 5.8 at 7.0 eV. For light polarised across c, the ε₂ of the transitions between bands is already over 1 at 0.3 eV, the lowest energy that is looked at, so no onset is given. A clear window, in which it stays under 1 just above the plasmon, is looked for only where the plasmon lies under 5 eV.", "At 633 nm, by axis, ε is −4.8 + 15i across c and −9.5 + 8.9i along c. Depending on the polarisation, it reflects 57% across c and 68% along c, a contrast of 12 points by the unrounded values.", "The absorption of a small sphere of it in water has no strong, clear peak between 0.5 and 5 eV, but rises to 73 μm² per μm³ by 5 eV. The sphere's plasmon needs ε₁ near −3.5 and a small ε₂.", "From 2.96 eV to 3.91 eV, ε₁ is negative for one polarisation and positive for another, and that is the widest of several such stretches. But to count as hyperbolic it has to be larger in size than ε₂ in both, and no such range is 0.05 eV wide. Within that stretch it comes nearest at 3.60 eV, where ε is −1.3 + 6.7i across c and 2.2 + 4.8i along c."]}, "run_times": {"this_property": ["r²SCAN single point with independent-particle optics (10 atoms, 384 k-points, 192-point k-mesh for the optics, 159 bands, k·p interpolation between the k-points): 2.2 min on 4 vCPUs (AMD EPYC)."]}}